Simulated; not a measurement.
{"formula": "Sr2CoTaO6", "space_group": "Fm-3m", "property": "point defect", "of": {"defect": "Ta vacancy"}, "method": {"name": "r²SCAN supercell at one k-point, searched from several starting structures in PBEsol, corrected for its size, and set against HSE06's band edges", "program": "VASP 6.6.1, with our DFT code for the band edges and the permittivity, and pydefect 0.10.1 for the correction"}, "notes": ["The remaining notes are on the crystal's structure and ground state.", "The gap in r²SCAN is typically 20 to 30% too narrow, by our tests."], "caution": "Some of these results are doubtful; see the notes after them.", "structure": {"cell": {"a": 7.765}, "sites": [["Sr", "8c", 0.25, 0.25, 0.25], ["Co", "4a", 0, 0, 0], ["Ta", "4b", 0.5, 0.5, 0.5], ["O", "24e", 0.2461, 0, 0]], "relaxed_in": "r²SCAN", "starting_structure": "a calculated one from the Open Quantum Materials Database"}, "values": {"host_band_gap_eV": 3.98, "stable_charges": null, "transition_levels": [{"charges": "0/-2", "above_valence_band_eV": null, "below_conduction_band_eV": null}, {"charges": "-2/-3", "above_valence_band_eV": null, "below_conduction_band_eV": null}, {"charges": "-3/-4", "above_valence_band_eV": null, "below_conduction_band_eV": null}, {"charges": "-4/-5", "above_valence_band_eV": null, "below_conduction_band_eV": null}], "formation_energy_with_fermi_level_at_valence_band_top_eV": {"0": null, "-2": null, "-3": null, "-4": null, "-5": 15.22}, "formation_energy_with_fermi_level_in_mid_gap_eV": null, "growth_for_these_energies": {"favours_the_defect": "most", "chemical_potentials_from_elements_at_0_K_eV": {"Ta": -9.64}, "in_equilibrium_with": ["O₂ gas at 1000 K and 1 bar", "solid Sr₄CoTaO₈ (structure by analogy)", "solid Sr₅Co₄O₁₂ from the Materials Project"]}, "opposite_growth": {"chemical_potentials_from_elements_at_0_K_eV": {"Ta": -6.08}, "in_equilibrium_with": ["elemental Co", "solid Sr₅Ta₄O₁₅ from the Materials Project"], "adds_to_formation_energy_eV": 3.56}, "unpaired_electrons": {"0": 1, "-2": 3, "-3": 2, "-4": 1, "-5": 0}}, "ground_state": {"method": "r²SCAN", "program": "our DFT code", "energy_above_hull_meV_per_atom": 0, "magnetic_order": "none"}, "notes_on_the_results": {"notes": ["Charges from +1 to −5 were calculated, in a supercell of 60 atoms whose images lie 9.5 Å apart. There, at one mean-value k-point, away from Γ, VASP relaxed 35 defect structures with PBEsol, and then, with r²SCAN, the best at each charge that the defect held. A relaxation stops, often at its first step in the second functional, once it is predicted to gain under 4 meV more in the first or 8 meV in the second, and that gain is counted. One that runs out of steps may have up to 50 meV left. The size correction (after Kumagai and Oba) uses a static permittivity of 21.", "Aligned by the mean electrostatic potential, HSE06's valence-band top lies 1.56 eV below r²SCAN's, and its conduction-band bottom 0.79 eV above r²SCAN's, whose gap is 1.62 eV with the supercell's settings. These values leave out spin–orbit coupling, which narrows the ground state's gap by 0.03 eV. Unless it is said below, a deep level stays put while those edges move, so its depth changes by that edge's shift.", "It isn't clear whether one of its orbitals shifts with a band edge from r²SCAN to HSE06, which leaves its donor level (between 2.66 and 3.98 eV below the conduction-band bottom) and its acceptor level (between 0.95 and 1.32 eV above the valence-band top) unsettled.", "At a charge of −5, its 6 nearest O (at first 1.97 Å away) move about 0.1 Å outwards. At a charge of −4, with one unpaired electron and 68% of the atoms' spin on six Co, its 6 nearest O (at first 1.97 Å away) move about 0.1 Å outwards. At a charge of −3, with two unpaired electrons and 76% of the atoms' spin on six Co and two O, its 6 nearest O (at first 1.97 Å away) move about 0.1 Å outwards. At a charge of −2, with three unpaired electrons and 70% of the atoms' spin on six Co and one O, its 6 nearest O (at first 1.97 Å away) move about 0.1 Å outwards. At a charge of +1, its 6 nearest O (at first 1.97 Å away) move about 0.15 Å outwards.", "The following capture's numbers are only for information, and aren't settled, since the energy of one of its two charges isn't. At a charge of −3 the defect can capture a hole from the valence-band top, which frees 2.25 eV. The atoms then move, by 1.1 amu^½ Å in mass-weighted distance, and give 0.27 eV to phonons, so the emission peaks at 1.97 eV. Of that relaxation, 0.21 eV is the correction for the cell's size, mostly for the ions' polarisation beyond it. The motion and its forces are only those within the cell. They relax too little within the cell for the phonons' energy to be told from noise, but by a classical estimate the band is 0.28 eV wide at half its height at 300 K. As it came, that energy is 50 meV, for a Huang–Rhys factor of 5.5, which is only for information. The two states' parabolas cross 3.6 eV up, which is the classical barrier to capture without light. Any error in HSE06's gap passes into these energies. With so little relaxation the barrier can't be told from noise either. The hole is taken from its band's edge, though by this method it first traps itself in this crystal, by 0.30 eV, which would lower the zero-phonon line by as much. In our tests in GaN, this method's emission peaks were 0.15 to 0.9 eV too low.", "At a charge of 0 at least one starting structure didn't settle, or rearranged the whole cell, and is left out. At a charge of −3 or above, the vacancy's holes can bond the anions around it in many ways. So further starting structures brought those anions together, or moved one towards the empty site. The most promising new structures, if any, were also relaxed in r²SCAN, and count where it finds them clearly lower. A still lower one isn't ruled out. This method has missed carriers that trap themselves on low-spin Co in its oxides, so it may miss one on Co here, and a level near a band edge may in truth be deeper. At a charge of −5 the correction for the cell's size is 3.6 eV. It takes the charge as a point, and hasn't been tested here at so high a charge, so what rests on that state is less sure than usual.", "This method gives each carrier all of its band edge's move from r²SCAN to HSE06, or none of it, though a carrier may really take a part. Carriers that several atoms near the defect share are given none, which may leave the calculated state too low at a charge of +1, 0, −1, −2, −3 and −4. Carriers in a wide orbital are given all of it, which raises the calculated state by 1.6 eV at a charge of 0 and 1.6 eV at −1, and may be too much. So the energy at a charge of +1, 0, −1, −2, −3 or −4 turns on that, and isn't settled. That leaves the list of stable charges, the formation energy in mid-gap and the levels (+1/−2), (−2/−3), (−3/−4) and (−4/−5) unsettled.", "The charge 0 misses being stable by 0.36 eV. But its hole is taken to move with the valence-band top from r²SCAN to HSE06, which adds 1.56 eV, while those at +1 aren't, in much the same structure. So it may be stable, and its energy and levels aren't settled. With the Fermi level at the conduction-band bottom, Co on Ta's site and a distant vacancy of Co together seem to cost less, so there this vacancy may turn into such a pair. Whether a charge more positive than 0 is stable isn't known, since that turns on an energy that this method can't give.", "These numbers aren't settled, and are only for information. The charges that came out stable are +1, −2, −3, −4 and −5. With the Fermi level at the valence-band top, the formation energy came out at 3.71 eV at a charge of +1, 5.38 eV at 0, 7.17 eV at −1, 7.67 eV at −2, 9.91 eV at −3 and 12.50 eV at −4. Counted from the valence-band top, the runs put the level (+1/−2) at 1.32 eV, the level (−2/−3) at 2.25 eV, the level (−3/−4) at 2.59 eV and the level (−4/−5) at 2.72 eV. In mid-gap the formation energy came out at 3.69 eV.", "O₂ is taken as no richer than at 1000 K and 1 bar, and all else is at 0 K. With the Fermi level less than 0.94 eV below the conduction-band bottom its energy is below zero, so it would form until it had pushed the Fermi level back.", "The size correction reaches 3.6 eV, so the energy at a charge of −3, −4 and −5 is less sure. Its structure at a charge of 0 isn't described here, and may differ by bonds that are broken or made. Each charge's spin was chosen at a k-point that splits degenerate levels, and in PBEsol unless another came close there, so a higher one may be the true one. The host's Co may turn high-spin beside a defect, which wasn't sought, so lower states may have been missed. HSE06 may make the gap of a non-magnetic compound of Co far too wide, as it does pyrite's by over 1 eV, so levels may lie nearer one edge or both than is given. The edges' error also passes into the formation energies of charged states, and of those with a shallow or localised carrier."], "on_the_method": {"known_error": "This sort of defect wasn't checked systematically, but donors' levels deeper than 0.1 eV were 0.4 eV from measured ones on average, and anion vacancies' 0.6 eV; formation energies were 0.5 eV off for Schottky and Frenkel pairs, nearly all in halides, and a like calculation of neutral oxygen vacancies was 0.8 eV off."}}, "run_times": {"this_property": ["Our DFT code, r²SCAN single point (10 atoms, 5×5×5 k-mesh): 5 s on 4 vCPUs (AMD EPYC).", "Our DFT code, HSE06 single point with band energies (10 atoms, 5×5×5 k-mesh, bands at 1 k-point): 11 s on 16 vCPUs (AMD EPYC).", "Our DFT code, r²SCAN single point with band energies (10 atoms, 6×6×6 k-mesh, bands at 4 k-points): 6 s on 4 vCPUs (AMD EPYC).", "Our DFT code, r²SCAN DFPT Γ-point phonons, permittivity and Born charges with their ground state (10 atoms, 5×5×5 k-mesh, further k-points of its own for the field's response): 27 s on 16 vCPUs (AMD EPYC).", "pydefect, finite-size charge corrections, 45 runs: 2 to 4 s each on 4 vCPUs (AMD EPYC), summing to 1.9 min.", "Its runs, timed or not, include those on the perfect crystal, and any on an element, but not those behind its hull of competing phases."]}}